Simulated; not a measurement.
{"formula": "Ag4AsSe5", "space_group": "I4", "property": "orbital make-up of the electronic states", "method": {"name": "r²SCAN, with Löwdin's projections of the states", "program": "our DFT code", "known_error": "In our tests on 61 crystals, our DFT code and VASP agreed within 0.05 eV on a centre and 1 point on a share nine times in ten, but another choice of orbitals often changes a share by 10 to 60% of itself, and typically moves a centre by 0.1 eV, or by 0.3 for an early metal's d and 0.7 for a metal's p."}, "notes": ["Our DFT code projects the states on free atoms' orbitals, made orthogonal by Löwdin's method, and our own script averages over energy, so counts and shares are approximate.", "A shell's centre is the mean energy of the middle 80% of its filled states, over all its element's atoms, and its marks are the means around their 10% and 90% points. Its count includes its share of the bonds, so a formally empty shell has one too.", "Energies are from the Fermi level, and states are counted down to −12 eV, or −17 for As 4s, As 4p and Se 4p. A shell may have gaps between its marks, so its centre is a mean and needn't be a level. Weight in a distant band can pull a mark far out, and the centre too.", "Densities of states are of both spins, and are converged to about 5%, except beside narrow peaks and in dips. Those at the Fermi level are averaged over about 0.1 eV, so beside a steep edge they take in its tail.", "The rest of the states lies in shells that aren't named, such as most elements' outer s, or in no orbital, as between the atoms. Most metals' empty p shells aren't projected on, so their neighbours' counts and shares take in part of that weight.", "These states are calculated without spin–orbit coupling, which would split Se 4p."], "values": {"filled_shells": {"Ag 4d": {"electrons_per_atom": 9.7, "centre_eV": -4.05, "lower_mark_eV": -5.1, "upper_mark_eV": -2.6}, "As 4s": {"electrons_per_atom": 1.8, "centre_eV": -10.76, "lower_mark_eV": -14.8, "upper_mark_eV": -3.4}, "As 4p": {"electrons_per_atom": 2.8, "centre_eV": null, "lower_mark_eV": null, "upper_mark_eV": -1.6}, "Se 4p": {"electrons_per_atom": 4.6, "centre_eV": -3.07, "lower_mark_eV": -5.6, "upper_mark_eV": -0.6}}, "states_at_the_fermi_level_per_eV_per_atom": 0.53, "mean_states_per_eV_per_atom_in_ranges_from_the_fermi_level": {"−1.5 to 0 eV": 0.57, "−0.3 to 0 eV": 0.55, "0 to 0.3 eV": 0.48, "0 to 1.5 eV": 0.23}, "shares_at_the_fermi_level_percent": {"Se 4p": 72, "Ag 4d": 19, "As 4s": 2, "As 4p": 2, "the rest": 5}, "states_at_the_fermi_level_per_eV_per_atom_of_its_element": {"Ag 4d": 0.25, "As 4s": 0.13, "As 4p": 0.12, "Se 4p": 0.77}}, "structure": {"cell": {"a": 8.755, "c": 5.462}, "sites": [["Ag", "8c", 0.1034, 0.2954, 0], ["As", "2a", 0, 0, 0.489], ["Se", "2a", 0, 0, 0.0396], ["Se", "8c", 0.0858, 0.2935, 0.5016]], "relaxed_in": "r²SCAN", "starting_structure": "a calculated one from the Alexandria database"}, "ground_state": {"method": "r²SCAN", "program": "our DFT code", "energy_above_hull_meV_per_atom": 51, "magnetic_order": "none"}, "notes_on_the_results": {"notes": ["Part of As 4p lies far down, among the s bands, which pull its lower mark down to −11.6 eV, and can pull its centre too, which comes out at −4.66 eV, so neither is given as a value.", "Within 1.5 eV of the Fermi level the density of states, per eV and atom and averaged over about 0.1 eV, is highest (0.68) at the lower end of that range. Within 1.5 eV of the Fermi level it is lowest (0.023) at +0.95 eV."]}, "run_times": {"this_property": ["Our DFT code, r²SCAN single point with density of states (10 atoms, 8×8×8 k-mesh, 14×14×14 k-mesh for the density of states): 2.0 min on 16 vCPUs (Intel Xeon)."]}}